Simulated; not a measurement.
{"kind": "the pinning of a ferroelectric domain wall by a point defect", "material": "AlN", "phase": "wurtzite (P6₃mc), whose non-polar parent has flat hexagonal layers. That phase is assumed, and needn't be the stable one, nor switch in practice", "condition": "on its own relaxed lattice", "wall": "180° wall on (21-30), an IDB* with a kink every 2½ cells, whose step moves those kinks", "defect": "As in place of N, neutral", "site": "at (0.667, 0.333, 0) of the non-polar parent's cell", "method": "Plane-wave PAW DFT at 0 K, with no applied field and no zero-point energy, in our DFT code, whose builds are named with the runs below. The main method is r²SCAN+rVV10, on whose forces the structures were relaxed. The periodic cell has 216 sites and two walls, and is 27 Å long. Its vectors are held at the clean cell's, midway through a step. The defect repeats every 8.2 Å along the wall, one to 82 Å², and every energy is for that area. One wall was put at 8 places, 1.0 Å apart. At each, the defect began on its own site, wherever the switching had carried that, and its diffusion wasn't searched. Deep in a domain the defect lies 8.5 Å or more from either wall. Each time DFT relaxed it, the learned potential PET-MAD then relaxed 11 shaken copies, and DFT tried the lowest other forms that it found, and those from the wall's other places, if any. A wall's stated distance leaves out any slide or lean of under a fifth of a step. At its lowest place, the host's moves and any empty site count from a clean cell whose wall lies only about there, which can shift them by 0.1 Å or more. A climbing elastic band joins each place to the next. It began on the clean wall's path, and on another too where PET-MAD found a lower one from other orders of the moving rows. The values in r²SCAN, PBEsol, LDA and HSE06 are single points on the main method's structures, stretched to each one's own lattice, which tend to agree better than separate relaxations would. Our DFT code's energies are on a shifted 2×2×1 k-mesh, at a cutoff of 540 eV (510 in HSE06). Its search for lower electronic states was on for each of those points, which were closed shells, without spin.", "numerical_checks": "For 55 cases in AlN, GaN and ZnO, a cell of 1.5 or 2 times the area, with longer columns, changed 54 bindings by 0.012 eV on average (7% of their mean size, and 0.15 eV at most, though some under 0.04 eV rose by half or more), and one by 0.22 eV, or 46% (GaN's N vacancy with a charge of +3, which took another form in the wider cell). But the barrier through the defect, less the clean wall's, fell in 46 of the 47 that have one, on average by about 100% of its mean size, and in nine enough to change its sign. For three defects in PbTiO₃, at 2.25 times the area, those two changes were 27% and 87%. For six at HfO₂'s Pbca wall, at twice the area, they were 7% and 104%, and for a charged vacancy the second changed sign. At another of HfO₂'s (010) walls three bindings fell by 8 to 38%, most for a charged vacancy that had held the wall partway through a step. So barriers, and such bindings, hold only for the cell that is named. Other walls of fluorites, and the niobates, hadn't been compared so. In 16 cases VASP's bindings on the same structures differed by 4% on average. Three times as many shaken copies changed none of 15 defects in AlN, HfO₂ and PbTiO₃ by over 1 meV, but shakes can miss a lower form altogether. Only fluorites can have had such starts, and the method says if they did. ", "series": ["The 180° wall on (21-30), an IDB* with a kink every 2½ cells, whose step moves those kinks, in AlN, on its own relaxed lattice, with a defect at (0.667, 0.333, 0) of the non-polar parent's cell, in a supercell of 216 sites, changing the defect", "The 180° wall on (21-30), an IDB* with a kink every 2½ cells, whose step moves those kinks, in AlN, with As in place of N, neutral, at (0.667, 0.333, 0) of the non-polar parent's cell, changing the cell's width"], "lab_check": "No measured barrier or binding energy was found, nor any directly measured wall energy, so those are unchecked. The main method met five of six marks on walls' structure and gap, which were set beforehand. At GaN's (10-10) wall one domain's Ga layers lie 7.5 pm along c from the other's N layers, against a measured 8 ± 1 (7% less), and the wall expands by 4.7 pm, against 0 ± 4, which is the miss (1.7% of the planes' spacing; Labat et al., doi:10.1021/acsnano.5b03857). That plane is lower than (11-20), as is seen. The gap there is unchanged within 0.4%, where luminescence suggests a fall of 0.55% (arXiv:1607.04036). That met its mark only barely, so small changes of a gap shouldn't be trusted. In GaN with 31% Sc, the steps between facing columns are 2% larger for the metals, and 15% smaller for N, than those imaged in a film that its authors modelled at that share (arXiv:2312.08645).", "doubts": ["Some of these results are doubtful; see the notes after them."], "frame": "The wall lies in the xy plane, with the domain A above it and B below, and a step moves it upwards, so that B grows. From the non-polar parent, A's cations are shifted against its anions towards +x, and B's towards −x, and at a 90° wall both towards +z as well. A row is a line of atoms along x.", "meanings": "The binding energy is how far the lowest of the wall's places lies below the defect deep in the domain that it prefers. It's about zero or negative for a defect that repels the wall. The highest climb is the largest rise from any place to a later one as the wall passes, where steps beyond those calculated are taken to have the clean barrier.", "binding_energy_eV": {"r²SCAN+rVV10": 0.069, "r²SCAN": 0.068, "PBEsol": 0.06, "LDA": 0.061, "HSE06": 0.067}, "energy_deep_in_B_less_that_deep_in_A_eV": {"r²SCAN+rVV10": 0.0, "r²SCAN": 0.0, "PBEsol": 0.0, "LDA": 0.0, "HSE06": 0.0}, "clean_wall's_barrier_eV": {"r²SCAN+rVV10": 1.025, "r²SCAN": 1.027, "PBEsol": 0.94, "LDA": 0.976, "HSE06": 1.011}, "barrier_of_the_step_through_the_defect_upwards_and_downwards_eV": {"r²SCAN+rVV10": [0.814, 0.795], "r²SCAN": [0.826, 0.807], "PBEsol": [0.725, 0.704], "LDA": [0.755, 0.735], "HSE06": [0.813, 0.791]}, "highest_climb_to_pass_the_defect_upwards_and_downwards_eV": {"r²SCAN+rVV10": [1.25, 1.3], "r²SCAN": [1.255, 1.303], "PBEsol": [1.141, 1.187], "LDA": [1.175, 1.222], "HSE06": [1.241, 1.289]}, "agreement": "The methods agree on the sign of the defect's binding energy to the wall, and span 13% of the largest value. The methods agree on the sign of the barrier of the step through the defect, as the mean of its two directions, less the clean wall's, and span 10% of the largest value. The methods agree on the sign of the highest climb to pass the defect, in the harder direction, less the clean wall's barrier, and span 12% of the largest value.", "as_the_wall_passes": {"states": ["defect deep in A", "wall 3.7 Å below the defect", "top of band 1", "wall 2.7 Å below the defect", "top of band 2", "wall 1.7 Å below the defect", "top of band 3", "wall 0.7 Å below the defect", "top of band 4", "wall 0.3 Å above the defect", "top of band 5", "wall 1.4 Å above the defect", "top of band 6", "wall 2.4 Å above the defect", "top of band 7", "wall 3.4 Å above the defect", "defect deep in B"], "energies_eV": {"r²SCAN+rVV10": [0.0, -0.019, 1.069, 0.114, 1.123, 0.103, 1.231, 0.15, 0.964, 0.169, 1.077, 0.091, 1.215, 0.079, 0.996, -0.069, 0.0], "r²SCAN": [0.0, -0.019, 1.067, 0.111, 1.123, 0.102, 1.236, 0.164, 0.99, 0.183, 1.093, 0.105, 1.222, 0.077, 0.996, -0.068, 0.0], "PBEsol": [0.0, -0.014, 0.994, 0.111, 1.041, 0.106, 1.127, 0.124, 0.849, 0.145, 0.98, 0.07, 1.105, 0.08, 0.925, -0.06, 0.0], "LDA": [0.0, -0.014, 1.028, 0.112, 1.075, 0.106, 1.161, 0.12, 0.876, 0.141, 1.009, 0.064, 1.14, 0.081, 0.959, -0.061, 0.0], "HSE06": [0.0, -0.018, 1.056, 0.113, 1.111, 0.107, 1.223, 0.169, 0.982, 0.191, 1.087, 0.112, 1.208, 0.08, 0.985, -0.067, 0.0]}}, "in_r²SCAN+rVV10": {"clean_wall_energy_mJ_per_m2": 292, "single_domain": {"lattice_Å": {"a": 3.104, "c": 4.973}, "change_of_polarisation_as_the_wall_passes_by_Berry_phases_µC_per_cm2": 269.7}, "deep_in_A": {"As in place of N": {"distances_to_the_nearest_counter_ions_Å": [2.23, 2.23, 2.23, 2.27, 3.04], "Bader_charge": -2.31}, "furthest_move_of_a_host_atom": "Al, by 0.41 Å"}, "deep_in_B": {"As in place of N": {"distances_to_the_nearest_counter_ions_Å": [2.23, 2.23, 2.23, 2.27, 3.04], "Bader_charge": -2.31}, "furthest_move_of_a_host_atom": "Al, by 0.41 Å"}, "at_the_lowest_of_the_wall's_places": {"As in place of N": {"distances_to_the_nearest_counter_ions_Å": [2.23, 2.23, 2.24, 2.27, 3.03], "Bader_charge": -2.31}, "furthest_move_of_a_host_atom": "Al, by 0.40 Å"}}, "from_the_last_filled_level_to_the_first_empty_one_on_the_k-mesh_deep_in_A_deep_in_B_and_at_the_lowest_place_eV": {"r²SCAN+rVV10": [4.69, 4.69, 4.66], "HSE06": [5.3, 5.3, 5.28], "with_the_walls_and_no_defect": {"r²SCAN+rVV10": 5.59, "HSE06": 6.35}}, "structure_in_r²SCAN+rVV10": {"about": "The atoms within 3.9 Å of the defect at the lowest of the wall's places, in Å from it.", "atoms": ["As 0.000 0.000 0.000", "Al -0.735 1.345 -1.623", "Al -0.730 -2.065 -0.432", "Al -0.752 0.667 2.006", "Al 2.272 -0.011 -0.029", "Al -3.034 -0.013 -0.032", "N -0.050 2.364 2.088", "N 2.570 0.592 1.735", "N 2.569 -1.832 -0.382", "N 2.570 1.199 -1.436", "N -0.044 -0.612 3.128", "N -2.603 0.589 1.744", "N -0.036 2.998 -1.107", "N -0.029 -3.041 1.004", "N -0.026 -2.387 -2.136", "N -2.603 -1.843 -0.390", "N -2.606 1.206 -1.450", "N -0.028 0.624 -3.190", "Al -0.611 3.427 0.665", "Al -0.591 -2.332 2.663", "Al 1.882 2.312 2.001", "Al 1.881 -0.593 3.018", "Al 1.866 -2.950 0.979", "Al 1.874 2.917 -1.069", "Al 1.879 -2.348 -2.065", "Al 1.879 0.601 -3.091", "Al -0.611 -1.157 -3.441"]}, "notes_on_the_results": {"doubts": ["The lowest place is at an end of the range, so a deeper one may lie beyond it."]}, "run_times": ["r²SCAN+rVV10 relaxation of the unit cell in our DFT code, with starts or steps proposed by the learned potential PET-MAD, and its Berry phases (4 atoms): 26 s on 8 vCPUs (AMD EPYC).", "r²SCAN+rVV10 relaxations and elastic bands of a clean wall in our DFT code, with starts or steps proposed by the learned potential PET-MAD (108 atoms): 710 s on 8 vCPUs (AMD EPYC).", "r²SCAN+rVV10 single points in our DFT code, with a search for lower electronic states, 2 runs (108 to 216 atoms): 142 to 404 s each on 8 vCPUs (AMD EPYC).", "r²SCAN+rVV10 relaxations and elastic bands of the clean wall in the defect's cell, in our DFT code, with starts or steps proposed by the learned potential PET-MAD (216 atoms): 2,170 s on 16 vCPUs (AMD EPYC).", "r²SCAN+rVV10 relaxations of the defect with the wall at one place, in our DFT code, with starts or steps proposed by the learned potential PET-MAD, 10 runs (216 atoms): 129 to 241 s each on 16 vCPUs (AMD EPYC, Intel Xeon).", "r²SCAN+rVV10 relaxations in our DFT code, where the defect's forms at the wall's places differed, from each other's (216 atoms): 754 s on 16 vCPUs (AMD EPYC).", "r²SCAN+rVV10 elastic bands of one step of the wall, in our DFT code, with starts or steps proposed by the learned potential PET-MAD, 7 runs (216 atoms): 840 to 2,045 s each on 16 vCPUs (AMD EPYC, Intel Xeon).", "r²SCAN relaxation of the unit cell in our DFT code, with starts or steps proposed by the learned potential PET-MAD, and its Berry phases (4 atoms): 22 s on 8 vCPUs (AMD EPYC).", "r²SCAN single points in our DFT code, with a search for lower electronic states (216 atoms): 356 s on 8 vCPUs (AMD EPYC).", "PBEsol relaxation of the unit cell in our DFT code, with starts or steps proposed by the learned potential PET-MAD, and its Berry phases (4 atoms): 20 s on 8 vCPUs (AMD EPYC).", "PBEsol single points in our DFT code, with a search for lower electronic states (216 atoms): 223 s on 8 vCPUs (AMD EPYC).", "LDA relaxation of the unit cell in our DFT code, with starts or steps proposed by the learned potential PET-MAD, and its Berry phases (4 atoms): 17 s on 8 vCPUs (AMD EPYC).", "LDA single points in our DFT code, with a search for lower electronic states (216 atoms): 212 s on 8 vCPUs (AMD EPYC).", "HSE06 relaxation of the unit cell in our DFT code, with starts or steps proposed by the learned potential PET-MAD (4 atoms): 19 s on 8 vCPUs (AMD EPYC).", "HSE06 single points in our DFT code, with a search for lower electronic states, 2 runs (216 atoms): 95 to 203 s each on one H200.", "r²SCAN+rVV10 single points in our DFT code, with a search for lower electronic states (216 atoms): 832 s on 16 vCPUs (AMD EPYC).", "r²SCAN single points in our DFT code, with a search for lower electronic states (216 atoms): 535 s on 16 vCPUs (AMD EPYC).", "PBEsol single points in our DFT code, with a search for lower electronic states (216 atoms): 502 s on 16 vCPUs (AMD EPYC).", "LDA single points in our DFT code, with a search for lower electronic states (216 atoms): 467 s on 16 vCPUs (AMD EPYC)."]}